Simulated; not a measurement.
{"formula": "CaCu2GaF8", "space_group": "C2/m", "property": "plasma frequency and Fermi velocity", "method": {"name": "r²SCAN+U (U = 3 eV on Cu)", "program": "The DFT code and BoltzTraP2 26.3.1", "known_error": "In our tests on 28 metals, its plasma frequencies missed the measured ones by 13% in the median and were mostly too high, most of all in the magnets Fe and FeSn, at 1.7 and 2.6 times the measured."}, "notes": ["BoltzTraP2 interpolated the bands from 960 irreducible k-points. The sums over the Fermi surface are at 300 K, without spin–orbit coupling. The plasma frequency is Drude's, unscreened. All electrons are taken to have one mean free path λ, which isn't calculated. Correlations that make electrons heavier are left out.", "These figures depend on the U, and this method can leave a real Mott insulator metallic.", "These are the figures of the magnetic order that is given, and can change much with that order.", "The remaining notes are on the crystal's structure and ground state.", "r²SCAN+U can choose the wrong magnetic order, or give one to a crystal that really has none."], "caution": "The crystal's structure or ground state is in some doubt; see the notes after the results.", "structure": {"cell": {"a": 6.861, "b": 6.773, "c": 6.601, "beta": 94.68}, "sites": [["Ca", "2a", 0, 0, 0], ["Cu", "4i", 0.4838, 0, 0.743], ["Ga", "2c", 0, 0, 0.5], ["F", "4i", 0.2777, 0, 0.5145], ["F", "4i", 0.3194, 0, 0.0241], ["F", "8j", 0.0049, 0.1896, 0.7129]], "relaxed_in": "r²SCAN+U (U = 3 eV on Cu)", "starting_structure": "a calculated one from the Alexandria database"}, "values": {"plasma_frequency_eV": 0.67, "rms_fermi_velocity_1e5_m_per_s": 0.64, "resistivity_times_mean_free_path_1e-16_ohm_m2": 77.0, "lowest_plasma_frequency_eV": 0.25, "highest_plasma_frequency_eV": 0.83, "resistivity_times_mean_free_path_along_best_axis_1e-16_ohm_m2": 48.0, "resistivity_times_mean_free_path_along_worst_axis_1e-16_ohm_m2": 421, "spin_polarisation_of_current_percent": -100}, "ground_state": {"method": "r²SCAN+U", "program": "dft", "energy_above_hull_meV_per_atom": 87, "magnetic_order": "ferromagnetic", "kind_of_order_is_decided_in_this_method": false}, "notes_on_the_results": {"notes": ["The plasma frequency is 0.83 eV along b, 0.76 at 22° from [101] and 0.25 at 19° from [10−1], with a root mean square of 0.67.", "The resistivity times λ is 48.0 × 10⁻¹⁶ Ω m² along b, 63.3 at 21° from [101] and 421 at 18° from [10−1], with a harmonic mean of 77.0.", "The mean plasma frequency is 0.00 eV for the majority spin and 0.67 eV for the minority spin, which add in squares. In these sums the two spins have 0.00 and 0.53 states per eV and atom. With one relaxation time, the current's spin polarisation is 100%, in favour of the minority spin.", "The remaining notes are on the crystal's structure and ground state.", "The lowest calculated mixture of competing phases rests on the fitted energy of Cu, with which that metal's compounds are usually off by 0.1 eV for each of its atoms, and seldom by over 0.3. Alloys and other metal-rich compounds of Cu are left out in r²SCAN+U, and one of them might lower the mixture.", "The magnetic order is undecided, since the lowest states are too close to rank with confidence.", "The ground state's Fermi level lies about 0.2 eV above a gap of about 1.7 eV, with 1 electron between them for every 12 atoms, and about 0.2 eV below a gap of about 1.6 eV, with 1 hole between them for every 12 atoms.", "The crystal comes out as a metal with its U, which suits insulators: a U favours moments, and an order of charges or orbitals that would open a gap can be missed."]}, "run_times": {"this_property": ["r²SCAN+U single point with band energies, 6 runs (12 atoms, 600 k-points, spin-polarised): from 26 s (bands at 141 k-points) to 43 s (bands at 320 k-points) on 16 vCPUs (AMD EPYC), summing to 3.6 min.", "BoltzTraP2, band interpolation and Boltzmann transport, 3 runs (12 atoms, 2 bands): from 3 s (141 irreducible k-points) to 5 s (960 irreducible k-points) on 4 vCPUs (AMD EPYC), summing to 11 s.", "Together these used 59 vCPU-minutes."]}}